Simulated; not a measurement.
{"formula": "Na2Tl3Br5", "space_group": "C2/m", "property": "band gap", "method": {"name": "HSE06, without phonons or spin–orbit coupling, but for the values that name the coupling", "program": "dft", "known_error": "In our tests on ten halides of Tl or Pb, HSE06 without spin–orbit coupling missed the measured gap by 0.3 eV on average, either way."}, "notes": ["The change that spin–orbit coupling makes to the gap is from HSE06 made self-consistent with it.", "In our tests on five halides of Tl or Pb, HSE06's gap with the coupling was 0.4 to 1.0 eV narrower than the measured one.", "Coordinates of k are in the reciprocal axes of the conventional cell."], "structure": {"cell": {"a": 14.566, "b": 4.418, "c": 11.374, "beta": 120.82}, "sites": [["Na", "4i", 0.4001, 0, 0.5876], ["Tl", "2a", 0, 0, 0], ["Tl", "4i", 0.214, 0, 0.7976], ["Br", "2c", 0, 0, 0.5], ["Br", "4i", 0.1933, 0, 0.3294], ["Br", "4i", 0.4136, 0, 0.133]], "relaxed_in": "r²SCAN+rVV10", "starting_structure": "a calculated one from the Alexandria database"}, "values": {"band_gap_eV": 3.17, "gap_type": "indirect", "valence_top_at": "zone-boundary point k = (1, 0, 0)", "conduction_bottom_at": "zone-boundary point k = (0.5, 0.5, −0.5)", "least_direct_gap_eV": 3.43, "least_direct_gap_at": "zone-boundary point k = (0, 0, 0.5)", "band_gap_with_spin_orbit_eV": 2.95, "least_direct_gap_with_spin_orbit_eV": 3.2}, "ground_state": {"method": "r²SCAN+rVV10", "program": "dft", "energy_above_hull_meV_per_atom": 33, "band_gap_eV": 2.73, "band_gap_with_spin_orbit_eV": 2.5, "magnetic_order": "none"}, "run_times": {"this_property": ["HSE06 single point with band energies, 2 runs (10 atoms): 16 s (24 k-points, bands at 1 k-point) and 23 s (30 k-points, bands at 6 k-points) on 16 vCPUs (Intel Xeon).", "HSE06+SOC single point with band energies (10 atoms, 24 k-points, bands at 1 k-point): 2.7 min on 16 vCPUs (Intel Xeon).", "Together these used 53 vCPU-minutes."]}}